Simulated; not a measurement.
{"formula": "Ba2PdCu3Sn4", "space_group": "P-4m2", "property": "Bader charges", "method": {"name": "r²SCAN, with Bader's analysis of the density", "program": "our DFT code", "known_error": "In our tests on over 100 crystals, our DFT code's and VASP's mean charges of an element differed by 0.01 e in the median, and by about 0.3 e at most, in perchlorates, where our DFT code's match a calculation with all the electrons."}, "notes": ["Sites are numbered by element in the order of the structure's list, and are given only where an element's atoms differ by 0.05 e or more.", "A Bader charge is not an oxidation state: in a salt it's usually smaller, and in an alloy it also counts how the atoms share the space.", "Our own script averages the atoms' charges, and gives any maximum of the density on a bond between two like atoms of a non-metal or metalloid to those atoms.", "Electrons between the atoms, as in an electride, count as an atom's unless the density has a maximum there.", "The values leave out spin–orbit coupling."], "values": {"mean_charges_e": {"Ba": 1.25, "Pd": -0.77, "Cu": -0.36, "Sn": -0.16}, "charges_of_unlike_sites_e": {"Cu1": -0.28, "Cu2": -0.4, "Sn1": -0.19, "Sn2": -0.2, "Sn3": -0.13}, "mean_basin_volumes_Å3": {"Ba": 26.3, "Pd": 23.0, "Cu": 18.7, "Sn": 26.7}}, "structure": {"cell": {"a": 4.688, "c": 10.856}, "sites": [["Ba", "2g", 0, 0.5, 0.244], ["Pd", "1a", 0, 0, 0], ["Cu", "1b", 0.5, 0.5, 0], ["Cu", "2g", 0, 0.5, 0.6293], ["Sn", "1c", 0.5, 0.5, 0.5], ["Sn", "1d", 0, 0, 0.5], ["Sn", "2g", 0, 0.5, 0.8815]], "relaxed_in": "r²SCAN", "starting_structure": "a calculated one from the Alexandria database"}, "ground_state": {"method": "r²SCAN", "program": "our DFT code", "energy_above_hull_meV_per_atom": 65, "magnetic_order": "none"}, "run_times": {"this_property": ["Our DFT code, r²SCAN single point with Bader charges (10 atoms, 384 k-points): 55 s on 4 vCPUs (AMD EPYC)."]}}